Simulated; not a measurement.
{"formula": "BiSnBS4", "space_group": "P2_1", "property": "electric field gradients and quadrupole couplings", "method": {"name": "r²SCAN+rVV10", "program": "dft", "known_error": "In our tests on 74 crystals, 83 quadrupole couplings of various elements lay typically 10% from the measured ones, and within 25% four times in five, though small ones can be far off."}, "notes": ["The gradients are for atoms at rest. Vzz is the tensor's principal value of largest size. A coupling is the size of eQVzz/h, for the isotope's tabulated quadrupole moment Q (Stone, IAEA, INDC(NDS)-0833, 2021, and for Bi arXiv:2503.19488). A site's number counts its element's sites in the structure's order. The gradients are calculated with harder PAW data than usual, which can change the gradients at elements other than Bi by about a tenth.", "Spin–orbit coupling is left out, which can move the gradients at and beside Bi and Sn. In our tests it moved some heavy elements' by next to nothing, and Bi's in Bi₂Se₃ by over half.", "The remaining notes are on the crystal's structure and ground state.", "Without spin–orbit coupling, the gap in r²SCAN+rVV10 of a compound of Pb, Bi or Po can be far wider than the real one, as it is in PbTe and Bi₂Te₃.", "With spin–orbit coupling a gap in r²SCAN+rVV10 is usually too narrow, so it needn't be nearer the real one than the gap without."], "caution": "Some of these results are doubtful; see the notes after them.", "values": {"sites": {"Bi": {"Vzz_1e21_V_per_m2": -29.9, "asymmetry": 0.47, "Vzz_axis": "at 58° to its shortest bond (to S)", "isotope": "209Bi", "quadrupole_coupling_size_MHz": 305, "highest_NQR_line_MHz": 50.0}, "Sn": {"Vzz_1e21_V_per_m2": -12.6, "asymmetry": 0.22}, "B": {"Vzz_1e21_V_per_m2": 2.69, "asymmetry": 0.03, "isotope": "11B", "quadrupole_coupling_size_MHz": 2.64, "highest_NQR_line_MHz": 1.32}, "S1": {"Vzz_1e21_V_per_m2": -6.9, "asymmetry": 0.62, "isotope": "33S", "quadrupole_coupling_size_MHz": 11.6, "highest_NQR_line_MHz": 6.15}, "S2": {"Vzz_1e21_V_per_m2": -7.63, "asymmetry": 0.69, "isotope": "33S", "quadrupole_coupling_size_MHz": 12.8, "highest_NQR_line_MHz": 6.89}, "S3": {"Vzz_1e21_V_per_m2": 6.96, "asymmetry": 0.63, "isotope": "33S", "quadrupole_coupling_size_MHz": 11.7, "highest_NQR_line_MHz": 6.21}, "S4": {"Vzz_1e21_V_per_m2": 6.17, "asymmetry": 0.82, "isotope": "33S", "quadrupole_coupling_size_MHz": 10.4, "highest_NQR_line_MHz": 5.73}}}, "structure": {"cell": {"a": 5.979, "b": 6.267, "c": 9.124, "beta": 107.63}, "sites": [["Bi", "2a", 0.1919, 0, 0.355], ["Sn", "2a", 0.2301, 0.0724, 0.9426], ["B", "2a", 0.3468, 0.4963, 0.3032], ["S", "2a", 0.0651, 0.4929, 0.3398], ["S", "2a", 0.0967, 0.4801, 0.9218], ["S", "2a", 0.4931, 0.251, 0.2826], ["S", "2a", 0.5035, 0.7403, 0.2988]], "relaxed_in": "r²SCAN+rVV10", "starting_structure": "a guess, made by putting other elements into another crystal's structure, and relaxing or resizing it with learned potentials"}, "ground_state": {"method": "r²SCAN+rVV10", "program": "dft", "energy_above_hull_meV_per_atom": 0, "magnetic_order": "none"}, "notes_on_the_results": {"notes": ["By Löwdin's projections, Bi's p orbital along the axis of Vzz holds 0.81 electrons, and the two across it 0.68 each on average. These counts move charge from anions to cations, so they compare only between sites with like neighbours, and to about 0.03 electron. In our tests an imbalance of under 0.2 electron followed the gradient poorly.", "Where the asymmetry is near 1, Vzz's sign and axis say little."]}, "run_times": {"this_property": ["r²SCAN+rVV10 single point with electric field gradients (14 atoms, 120 k-points, 800 eV cutoff): 26 s on 16 vCPUs (AMD EPYC).", "r²SCAN+rVV10 single point (14 atoms, 120 k-points): 14 s on 16 vCPUs (AMD EPYC).", "Together these used 11 vCPU-minutes."]}}